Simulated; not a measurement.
{"material": "amorphous SiO₂/largely crystalline HfO₂ with an oxide layer of 75% Pr and 25% Sc", "family": "dipole layers between amorphous silica and largely crystalline hafnia", "design": {"dopant": "Pr", "codopant": "Sc", "share": 25}, "added_cations_1e14_per_cm2": {"Pr": 5.44, "Sc": 1.81}, "method": "Learned potentials made this structure. NEP89 quenched the two films, and PET-MAD relaxed them, and then, with every mass set to 25 u, melted the middle of the stack at 5000 K, held it at 3200 K for 4.5 ps, cooled it to 1400 K in 9 ps and then to 100 K, and relaxed it. r²SCAN in our DFT code at 500 eV (PAW, Γ point, dipole correction) then relaxed it for up to 12 steps, towards 0.12 eV/Å. Atoms tagged 0 stayed where the potentials put them, and those tagged 2 moved as one body. The undoped stacks' and crystalline oxides' values were calculated beforehand in our DFT code, with the same PAW files. A threshold shift is the vacuum step of a blank, which is the same stack with a layer of HfO₂, less this stack's. The learned potential is poor for open 4f shells, so it melted La in place of Pr, and only the DFT relaxation tells the two apart. There Pr is trivalent, with its 4f electrons held in the core, so their levels are left out of the gap.", "check_against_measurements": "This method missed its check: for six elements, differences between mean shifts were 0.32 V off, where 0.25 was allowed and predicting no change gives 0.44. That supports a large change's direction, and not its size. The other quantities are unchecked. No measured shift was compared for Pr. Measured with Sc alone, in other stacks: −0.05 V for a whole film of its oxide, with fixed charge taken out (Adachi et al., ECS Transactions 11(4), 157, 2007).", "limits": "There is no silicon channel, gate metal or fixed charge, and the layer was put at the interface by hand. The potentials have no explicit long-range electrostatics. PET-MAD's energies favour large dipoles more than r²SCAN's do, so it probably exaggerates differences between layers. The slab's free faces can set its gap. The melt's height is fixed by an assumed volume for each oxide, which the added thickness mostly repeats.", "note": "This is one small glass. Its step scatters from glass to glass by 0.6 to 1.2 V, depending on the layer, so only the mean of many is a prediction. A state's shares are as our DFT code divides it among the atoms, and another division would give other shares.", "caution": "Some of these results are doubtful; see the notes after them.", "zero_of_the_shifts": "The blank only adds HfO₂ to HfO₂, which should shift nothing, yet its vacuum step lies 0.26 ± 0.05 V from that of the stack with no layer, for an unknown cause. So the zero of these shifts is unsure by about that much, and those from the blank were mostly more negative than the measured ones.", "threshold_shift_of_all_cells_V": {"mean": -0.651, "standard_error": 0.072, "cells": 128, "mean_from_the_stack_with_no_layer": -0.387}, "r2SCAN": {"vacuum_step_hafnia_less_silica_eV": -1.257, "slab_gap_eV": 4.133, "highest_filled_state_shares": {"O": 0.94, "Si": 0.01, "Hf": 0.05, "Pr": 0.01, "Sc": 0.0}, "lowest_empty_state_shares": {"O": 0.43, "Si": 0.0, "Hf": 0.44, "Pr": 0.13, "Sc": 0.01}, "threshold_shift_V": -0.032, "largest_force_left_eV_per_angstrom": 0.086, "dopants": {"Pr": {"effective_coordination_number": 5.39, "oxygen_bond_angstrom": 2.413, "share_of_its_oxygens_on_Si": 0.34, "share_of_its_oxygens_on_Hf": 0.55}, "Sc": {"effective_coordination_number": 4.57, "oxygen_bond_angstrom": 2.056, "share_of_its_oxygens_on_Si": 0.0, "share_of_its_oxygens_on_Hf": 0.75}}, "Si_O_Si_bridges": 45, "oxygens_on_one_Si": 6, "O_O_bonds": 0}, "structure_from_the_learned_potentials": {"cell_angstrom": [10.5, 10.5, 29.0], "elements": "O O O Si O Si Si Si Si O O O Si O O Si O O Si O Si O O Si O Si O Si O Si O O O O O Si O O Si O Si O O O O O O Si O O O O O O O Si O Si Si Si Si O Si O O O O O Si O O O O Hf O Hf Hf O O O O O O O O O Hf Hf O O O Hf O Hf O O O O Hf O Hf O O O Hf O Hf Hf O O O O Hf Hf Hf O Hf Hf O Hf O O O Hf Hf Hf O O O Hf O Hf O O O O O O O O Hf O O O O O O O Pr O O O O O Pr Pr Sc Pr O Pr Pr O O Sc", "tags": "10100111100101111100001100001000111111010101001000010001111010110101010022122122122221112121112222212211211121221221111211112212122111212111122211111111111111111111", "positions_angstrom": [[2.975, 5.239, 9.934], [8.64, 5.703, 7.425], [2.148, 9.773, 9.001], [5.654, 4.928, 6.615], [6.681, 10.021, 8.724], [5.936, 0.954, 9.016], [1.159, 3.692, 12.881], [3.611, 4.948, 11.384], [1.64, 4.84, 9.11], [6.353, 4.644, 8.062], [8.553, 8.902, 7.307], [10.073, 4.104, 12.354], [1.719, 0.686, 8.406], [6.785, 9.756, 17.984], [9.473, 6.322, 11.17], [9.291, 10.259, 11.339], [4.61, 0.444, 9.817], [0.419, 10.354, 11.602], [2.967, 1.622, 5.837], [2.766, 3.223, 5.526], [8.082, 9.222, 8.804], [2.188, 3.916, 7.895], [7.835, 7.863, 9.712], [1.559, 0.973, 11.276], [8.873, 7.211, 5.278], [7.969, 4.474, 8.272], [9.904, 9.843, 5.266], [2.728, 4.519, 6.479], [0.529, 4.22, 10.091], [0.227, 0.651, 5.807], [0.451, 7.987, 6.647], [4.494, 1.259, 5.343], [6.988, 3.425, 12.427], [9.072, 10.158, 9.718], [8.444, 4.401, 9.834], [2.482, 8.233, 9.333], [1.473, 1.543, 9.755], [7.121, 6.868, 12.264], [8.563, 2.838, 5.884], [2.931, 0.257, 11.765], [8.208, 5.837, 5.854], [6.494, 2.124, 10.034], [2.876, 1.287, 7.431], [5.316, 1.329, 12.208], [8.455, 3.114, 7.498], [5.592, 3.574, 5.75], [2.307, 4.749, 12.368], [9.53, 8.482, 6.093], [0.432, 0.506, 7.422], [6.58, 5.996, 5.807], [1.726, 0.815, 5.145], [1.418, 7.691, 10.395], [4.114, 5.325, 6.741], [0.811, 6.047, 8.434], [7.326, 1.817, 5.468], [8.19, 7.408, 11.246], [2.972, 8.084, 12.846], [4.517, 0.174, 11.411], [4.085, 7.908, 11.69], [1.43, 6.865, 7.182], [5.928, 2.698, 11.499], [1.761, 5.754, 6.03], [9.689, 4.736, 10.844], [1.355, 2.257, 12.18], [8.563, 4.352, 5.198], [4.455, 6.282, 11.909], [5.712, 1.647, 7.582], [3.913, 8.093, 10.099], [5.797, 2.002, 6.011], [8.976, 8.727, 11.912], [2.737, 7.598, 7.812], [9.898, 2.016, 5.503], [8.185, 3.065, 22.042], [9.659, 10.064, 23.426], [6.91, 1.384, 20.194], [9.661, 3.064, 23.427], [1.822, 8.314, 22.323], [1.383, 10.29, 17.888], [0.455, 4.812, 23.794], [2.935, 6.564, 22.039], [6.675, 1.839, 15.154], [5.656, 6.566, 21.845], [8.514, 1.315, 23.855], [3.262, 4.814, 23.853], [8.183, 6.567, 22.043], [1.027, 8.833, 15.326], [3.054, 0.88, 17.712], [0.454, 6.557, 19.571], [0.454, 8.315, 23.797], [0.384, 6.293, 14.316], [5.654, 10.064, 21.846], [0.458, 9.986, 19.73], [1.937, 2.669, 18.032], [5.931, 6.636, 19.74], [0.408, 3.063, 21.839], [5.703, 1.314, 23.802], [2.937, 3.064, 22.038], [8.514, 8.316, 23.855], [4.408, 3.063, 23.429], [5.623, 8.355, 14.841], [7.072, 1.315, 22.33], [3.261, 1.315, 23.852], [1.6, 8.375, 20.258], [4.439, 5.847, 18.667], [7.073, 4.815, 22.329], [7.306, 3.429, 17.86], [2.753, 3.423, 15.923], [8.336, 8.371, 18.336], [0.406, 10.063, 21.84], [4.393, 2.813, 17.371], [0.406, 6.565, 21.84], [8.515, 4.817, 23.854], [10.306, 10.004, 16.406], [7.07, 8.316, 22.332], [1.824, 4.812, 22.323], [1.585, 1.235, 20.24], [1.054, 6.68, 16.096], [3.569, 7.602, 17.885], [3.939, 9.556, 17.198], [4.406, 10.064, 23.43], [2.863, 1.258, 15.759], [4.416, 4.243, 15.114], [1.683, 4.819, 20.176], [8.046, 3.007, 19.627], [1.823, 1.315, 22.323], [9.659, 6.565, 23.426], [7.163, 6.648, 18.116], [5.703, 4.814, 23.799], [1.699, 7.204, 18.141], [4.406, 6.563, 23.429], [5.658, 3.063, 21.845], [5.731, 10.101, 19.652], [9.497, 10.051, 18.318], [7.056, 8.367, 20.195], [3.261, 8.314, 23.851], [9.303, 0.746, 15.323], [0.454, 1.315, 23.794], [4.316, 0.983, 19.34], [3.137, 7.24, 15.948], [9.669, 8.066, 19.824], [0.72, 3.047, 19.583], [2.934, 10.064, 22.039], [8.183, 10.065, 22.042], [5.702, 8.314, 23.804], [1.731, 4.927, 16.622], [7.336, 4.897, 15.606], [9.61, 4.5, 19.254], [5.062, 9.228, 11.986], [5.915, 6.204, 14.155], [9.861, 6.592, 17.552], [8.736, 8.715, 16.307], [6.739, 4.722, 20.222], [4.616, 3.697, 11.315], [9.625, 1.857, 19.505], [3.396, 9.35, 14.876], [6.97, 10.083, 15.632], [8.324, 5.223, 17.349], [0.697, 7.667, 12.595], [8.546, 0.869, 12.172], [4.419, 3.418, 19.57], [8.546, 2.468, 13.844], [1.263, 3.414, 14.436], [4.654, 8.32, 19.499], [5.977, 3.351, 16.153]]}, "structure_after_r2SCAN": {"cell_angstrom": [10.5, 10.5, 29.0], "elements": "O O O Si O Si Si Si Si O O O Si O O Si O O Si O Si O O Si O Si O Si O Si O O O O O Si O O Si O Si O O O O O O Si O O O O O O O Si O Si Si Si Si O Si O O O O O Si O O O O Hf O Hf Hf O O O O O O O O O Hf Hf O O O Hf O Hf O O O O Hf O Hf O O O Hf O Hf Hf O O O O Hf Hf Hf O Hf Hf O Hf O O O Hf Hf Hf O O O Hf O Hf O O O O O O O O Hf O O O O O O O Pr O O O O O Pr Pr Sc Pr O Pr Pr O O Sc", "tags": "10100111100101111100001100001000111111010101001000010001111010110101010022122122122221112121112222212211211121221221111211112212122111212111122211111111111111111111", "positions_angstrom": [[3.01, 5.263, 9.89], [8.64, 5.703, 7.425], [2.184, 9.787, 8.994], [5.654, 4.928, 6.615], [6.681, 10.021, 8.724], [5.95, 0.954, 9.003], [1.178, 3.742, 12.838], [3.696, 4.922, 11.305], [1.661, 4.853, 9.101], [6.353, 4.644, 8.062], [8.553, 8.902, 7.307], [10.092, 4.153, 12.314], [1.719, 0.686, 8.406], [7.014, 9.704, 17.502], [9.555, 6.369, 11.119], [9.292, 10.266, 11.303], [4.596, 0.493, 9.784], [0.424, 10.345, 11.572], [2.967, 1.622, 5.837], [2.766, 3.223, 5.526], [8.082, 9.222, 8.804], [2.188, 3.916, 7.895], [7.853, 7.854, 9.673], [1.543, 0.999, 11.274], [8.873, 7.211, 5.278], [7.969, 4.474, 8.272], [9.904, 9.843, 5.266], [2.728, 4.519, 6.479], [0.562, 4.226, 10.085], [0.227, 0.651, 5.807], [0.451, 7.987, 6.647], [4.494, 1.259, 5.343], [7.048, 3.458, 12.349], [9.09, 10.155, 9.689], [8.468, 4.432, 9.823], [2.534, 8.251, 9.303], [1.474, 1.55, 9.748], [7.153, 6.818, 12.138], [8.563, 2.838, 5.884], [2.937, 0.318, 11.773], [8.208, 5.837, 5.854], [6.572, 2.092, 10.005], [2.876, 1.287, 7.431], [5.341, 1.356, 12.17], [8.455, 3.114, 7.498], [5.592, 3.574, 5.75], [2.44, 4.63, 12.309], [9.53, 8.482, 6.093], [0.432, 0.506, 7.422], [6.58, 5.996, 5.807], [1.726, 0.815, 5.145], [1.471, 7.694, 10.341], [4.114, 5.325, 6.741], [0.811, 6.047, 8.434], [7.326, 1.817, 5.468], [8.243, 7.402, 11.187], [3.01, 8.062, 12.677], [4.515, 0.224, 11.371], [4.162, 7.888, 11.583], [1.43, 6.865, 7.182], [5.999, 2.698, 11.446], [1.761, 5.754, 6.03], [9.724, 4.776, 10.809], [1.233, 2.262, 12.169], [8.563, 4.352, 5.198], [4.532, 6.262, 11.825], [5.712, 1.647, 7.582], [3.996, 8.092, 10.002], [5.797, 2.002, 6.011], [8.974, 8.736, 11.888], [2.737, 7.598, 7.812], [9.898, 2.016, 5.503], [8.434, 3.016, 21.58], [9.907, 10.015, 22.964], [7.195, 1.285, 19.745], [9.909, 3.015, 22.964], [2.07, 8.265, 21.861], [1.599, 10.266, 17.458], [0.703, 4.763, 23.332], [3.183, 6.515, 21.577], [6.881, 1.737, 14.927], [5.904, 6.517, 21.383], [8.762, 1.266, 23.393], [3.511, 4.765, 23.391], [8.432, 6.518, 21.58], [1.264, 8.741, 14.894], [3.301, 0.845, 17.369], [0.731, 6.52, 19.096], [0.702, 8.266, 23.335], [0.659, 6.108, 13.993], [5.903, 10.015, 21.383], [0.681, 9.954, 19.274], [2.086, 2.599, 17.54], [6.232, 6.582, 19.284], [0.656, 3.014, 21.376], [5.951, 1.265, 23.34], [3.185, 3.015, 21.576], [8.762, 8.267, 23.393], [4.657, 3.014, 22.967], [5.811, 8.36, 14.556], [7.32, 1.266, 21.868], [3.51, 1.266, 23.39], [1.846, 8.352, 19.817], [4.722, 5.771, 18.259], [7.322, 4.766, 21.866], [7.612, 3.353, 17.436], [2.969, 3.369, 15.622], [8.563, 8.352, 17.892], [0.654, 10.014, 21.377], [4.585, 2.776, 17.061], [0.654, 6.516, 21.378], [8.763, 4.768, 23.392], [10.577, 9.949, 15.997], [7.318, 8.267, 21.87], [2.072, 4.764, 21.861], [1.874, 1.196, 19.771], [1.376, 6.602, 15.716], [3.848, 7.549, 17.473], [4.139, 9.519, 16.901], [4.654, 10.015, 22.967], [3.182, 1.187, 15.395], [4.639, 4.178, 14.798], [2.007, 4.738, 19.709], [8.298, 2.917, 19.207], [2.071, 1.266, 21.86], [9.908, 6.516, 22.964], [7.458, 6.579, 17.659], [5.952, 4.765, 23.337], [1.966, 7.268, 17.712], [4.655, 6.514, 22.967], [5.906, 3.014, 21.382], [5.967, 10.061, 19.185], [9.707, 10.021, 17.882], [7.34, 8.328, 19.733], [3.51, 8.265, 23.389], [9.589, 0.7, 14.942], [0.702, 1.266, 23.332], [4.583, 0.967, 18.971], [3.47, 7.188, 15.54], [9.934, 7.996, 19.332], [0.945, 2.991, 19.133], [3.182, 10.016, 21.577], [8.431, 10.016, 21.58], [5.95, 8.265, 23.342], [2.168, 4.958, 16.381], [7.595, 4.752, 15.206], [9.865, 4.407, 18.837], [5.061, 9.271, 11.922], [5.986, 6.107, 13.996], [10.208, 6.426, 17.116], [9.05, 8.612, 15.88], [6.986, 4.661, 19.768], [4.703, 3.687, 11.168], [9.883, 1.76, 19.122], [3.656, 9.376, 14.552], [7.301, 9.983, 15.156], [8.62, 5.13, 16.927], [0.738, 7.797, 12.503], [8.518, 0.862, 12.116], [4.561, 3.474, 19.234], [8.702, 2.544, 13.707], [1.268, 3.382, 14.384], [4.95, 8.24, 19.086], [6.184, 3.26, 15.859]]}, "notes_on_the_results": {"known_limit": "Where our DFT code holds a lanthanide's 4f shell in the core, it uses pslibrary's PAW files with an added f projector. That projector was set by agreement with VASP, so a repeat in VASP isn't wholly independent. "}, "run_times": ["melt and quench of 2 cells with the learned potential PET-MAD, 64 runs (164 atoms): 2,229 to 6,141 s each on 4 vCPUs (AMD EPYC, Intel Xeon).", "r²SCAN relaxation in our DFT code, 128 runs (164 atoms): 141 to 1,591 s each on 16 vCPUs (AMD EPYC, Intel Xeon).", "HSE06 single point in our DFT code, 4 runs (164 atoms): 401 to 1,098 s each on 16 vCPUs (AMD EPYC, Intel Xeon)."]}